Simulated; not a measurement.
{"title": "First ligand exchange, on β-Si₃N₄(0001) with 6.0 NH₂ and 6.0 NH per nm²: VOCl₃ binds at N–H and loses Cl as HCl", "sort": "first ligand exchange", "process": "Steps of this sort occur in a precursor's half-cycle of atomic layer deposition. These molecules and this surface are one of many combinations that were calculated for comparison, and need not be a working process.", "equation": "N–H* + VOCl₃ → N–VOCl₂* + HCl", "notation": "A star marks what is bound to the surface.", "surface": "β-Si₃N₄(0001) with 6.0 NH₂ and 6.0 NH per nm²", "molecules": ["VOCl₃, trichlorooxovanadium", "HCl, hydrogen chloride"], "series": [{"series": "on several surfaces: VOCl₃ binds at X–H and loses Cl as HCl", "what_changes": "the surface", "here": "β-Si₃N₄(0001) with 6.0 NH₂ and 6.0 NH per nm²"}, {"series": "on β-Si₃N₄(0001) with 6.0 NH₂ and 6.0 NH per nm²: MOCl₃ binds at N–H and loses Cl as HCl", "what_changes": "the central atom M", "here": "V"}, {"series": "on β-Si₃N₄(0001) with 6.0 NH₂ and 6.0 NH per nm²: VOL₃ binds at N–H and loses L as HL", "what_changes": "the ligand L", "here": "Cl"}, {"series": "on β-Si₃N₄(0001) with 6.0 NH₂ and 6.0 NH per nm²: a precursor of V binds at N–H and loses Cl as HCl", "what_changes": "the rest of the precursor", "here": "VOCl₃"}], "method": {"slab": "The slab was cut from the bulk crystal, with five atomic planes. Its lowest layers are held at the bulk's places, and their cut bonds are capped with H. Its top was annealed with the learned potential PET-MAD-S 1.6, and r²SCAN+rVV10 then chose among several forms. The cell has r²SCAN+rVV10's own lattice constants. The crystal's own narrow channels run straight through the slab, to its held back. For this record DFT relaxed all but the 60 held atoms of the slab's 159 (Si₄₅N₆₉H₄₅), in a periodic cell of 13.16 by 13.16 Å at 120° (1.50 nm²) that is 27.5 Å high.", "dft": "Plane-wave PAW DFT in our DFT code, with a cutoff of 540 eV (around which the plane waves fade out), the Γ point alone, Gaussian smearing of 0.01 eV and a dipole correction. Each gas is one molecule in a box, at the same cutoff. Structures were converged on r²SCAN+rVV10's own forces, to 0.03 eV/Å unless a doubt says otherwise, by our optimiser, in which a learned potential only chooses the next point. Each energy is then a single point with a search for lower electronic states, magnetic ones included. The values in HSE06-D3(BJ), rev-vdW-DF2 and RPBE are such single points on r²SCAN+rVV10's structures, and not those methods' own minima or saddles. RPBE has no dispersion term, so can put a state that dispersion binds, as it does a large adsorbed molecule, far too high.", "search": "Paths were searched with the potential PET-MAD (PET-MAD-S 1.6, learned from r²SCAN without spin), with D3(BJ) added. From 26 choices of reacting atoms it relaxed 212 poses with the bonds half made, tried to climb from 40 of them to saddles, and drove the bonds from 20 other starts, and found 39 paths, repeats included. The choices were of these sorts: at an NH₂ bonded to one Si, with that group's own hydrogen; at an NH₂ bonded to one Si, with the proton brought to an NH bonded to two Si; at an NH₂ bonded to one Si, with the proton brought to an NH₂ bonded to one Si; at an NH bonded to two Si, with that group's own hydrogen; at an NH bonded to two Si, with the proton brought to an NH₂ bonded to one Si; at an NH bonded to two Si, with the proton brought to an NH bonded to two Si; at an NH bonded to two Si, with that group's own hydrogen, from a start that also touches an NH₂ bonded to one Si; at an NH₂ bonded to one Si, with that group's own hydrogen, from a start that also touches an NH bonded to two Si; and 1 more. A second learned potential made 183 further searches for saddles and relaxed 200 poses of the adsorbed gas. The path that is given began as the second potential's proposal. 8 of the lowest paths were then tried in DFT. The record gives one that runs downhill from the gas if there is one, and otherwise the lowest, preferring those without side reactions. Each saddle has a negative curvature in DFT, and was followed down on both sides. A lower path, or another reaction altogether, may exist. Any barrier between the gas and the path's start wasn't searched for in DFT.", "clusters": "A value “on a cluster” is the slab's in HSE06-D3(BJ), plus the named method's less HSE06-D3(BJ)'s on H11Cl3N3OSi3V, which is cut from each structure around the reacting atoms, with H on its 8 cut bonds. A gas is its own cluster. Those runs are our DFT code's, all-electron and scalar-relativistic, with the functionals in x2c-TZVPPall with added diffuse functions, and with no counterpoise correction. CCSD(T) is on restricted Hartree–Fock orbitals, with a frozen core and frozen natural orbitals, in x2c-TZVPPall, and MP2 adds the step to x2c-QZVPPall with diffuse functions, without extrapolating. Whatever the cluster leaves out, such as most of a molecule's binding by dispersion, stays the hybrid's. As a test of the cut, the change from r²SCAN+rVV10 to HSE06-D3(BJ) in the barrier differs by 0.02 eV between cluster and slab, or 4% of that value.", "zero_point_terms": "They are harmonic, from the vibrations of 13 atoms at and around the reacting bonds, with all the others held. Each is for r²SCAN+rVV10's own states, and needn't suit a method whose value is between others.", "warnings": "The optimiser's points go through the program's interface for dynamics, which can warn of a trajectory's energy whenever the search jumps to an unrelated structure. A real change of electronic state at a given structure shows against its single point, and is then listed as a doubt."}, "known_errors": ["This sort of step missed our check against measurements. Against 4 measured apparent activation energies, of silanes with silica's OH and of water with Al–CH₃, with zero-point terms added, r²SCAN+rVV10 was off by 0.27 eV on average (31% of their mean size), and too low in 2. On the same structures the error was 0.26 eV (30%) in HSE06-D3(BJ), 0.28 eV (33%) in rev-vdW-DF2, 0.48 eV (56%) in RPBE. Of 5 differences over 0.3 eV between those cases, r²SCAN+rVV10 had the right sign in 3, and was off by 0.45 eV (55%) on average. One reference was measured in supercritical CO₂, and one is our slope through two measured rates. No barrier of a metal precursor, or on a nitride, was checked. As a rough test of energies, one molecule's ligand exchanges in r²SCAN+rVV10 released this share of a whole cycle's measured heat, which includes the film's condensation: 72% for Al₂O₃.", "In 97 random steps of this kind, searched with one potential, a second search with twice the tries found a path more than 0.1 eV lower, or one with no barrier, in 16, where barriers averaged 0.9 eV. Three slower ones hadn't ended, and neither search can find a mechanism that wasn't among its routes.", "On our structures, mostly of non-metals, VASP's single points repeated 133 of r²SCAN+rVV10's barriers to 0.008 eV on average (1% of their mean size), and 159 reaction energies to 0.012 eV (1%). A finer k-mesh moved such values by under 0.01 eV on average (under 1%), and by 0.17 eV at most.", "Energies are electronic ones, extrapolated to no smearing, with no zero-point, thermal or entropy terms and no spin–orbit coupling. They hold for this slab and coverage, and the slab's size wasn't varied for this case."], "reacting_bonds": {"site_and_mechanism": "at an NH₂ bonded to one Si, with the proton brought to an NH bonded to two Si (as the search began, since a pair that it drew together doesn't meet on the path)", "bonds_to_form": ["V160–N134"], "bonds_to_break": ["N134–H137", "V160–Cl163"], "pairs_that_the_search_drew_together": ["H137–Cl163", "H137–N104"]}, "outcome": "Two saddles were found on the path. The path's largest rise is from the path's start to the products apart.", "values": [{"quantity": "barrier", "definition": "The energy of saddle 1 less that of the path's start. It's the path's largest rise from a minimum to a later saddle.", "eV": {"r²SCAN+rVV10": 0.48, "CCSD(T) on a cluster": null, "HSE06-D3(BJ)": 0.48, "rev-vdW-DF2": 0.47, "RPBE": 0.59, "ωB97M-V on a cluster": 0.59}, "agreement": "The slab's 3 methods with dispersion span 0.01 eV, or 2% of r²SCAN+rVV10's value.", "zero_point_term_to_add_eV": {"r²SCAN+rVV10": -0.14}}, {"quantity": "saddle's energy from the gas", "definition": "The energy of saddle 1 less that of the reactants apart. It's negative where the saddle lies below the gas's level.", "eV": {"r²SCAN+rVV10": -0.55, "CCSD(T) on a cluster": null, "HSE06-D3(BJ)": -0.69, "rev-vdW-DF2": -0.39, "RPBE": 0.71, "ωB97M-V on a cluster": -0.52}, "agreement": "The slab's 3 methods with dispersion agree on the sign, and span 0.30 eV, or 55% of r²SCAN+rVV10's value. RPBE, without dispersion, has the opposite sign to r²SCAN+rVV10.", "zero_point_term_to_add_eV": {"r²SCAN+rVV10": -0.07}}, {"quantity": "reverse barrier", "definition": "The energy of saddle 1 less that of the path's end. It's the largest such rise on the way back from the path's end.", "eV": {"r²SCAN+rVV10": 0.37, "CCSD(T) on a cluster": null, "HSE06-D3(BJ)": 0.4, "rev-vdW-DF2": 0.34, "RPBE": 0.31, "ωB97M-V on a cluster": 0.46}, "agreement": "The slab's 3 methods with dispersion span 0.06 eV, or 16% of r²SCAN+rVV10's value.", "zero_point_term_to_add_eV": {"r²SCAN+rVV10": -0.1}}, {"quantity": "largest rise", "definition": "Each method's own largest rise from one state to a later one, between the reactants and the products, among the states that it calculated. In r²SCAN+rVV10 it's from the path's start to the products apart.", "eV": {"r²SCAN+rVV10": 0.66, "CCSD(T) on a cluster": null, "HSE06-D3(BJ)": 0.58, "rev-vdW-DF2": 0.51, "RPBE": 0.71, "ωB97M-V on a cluster": 0.59}, "agreement": "The slab's 3 methods with dispersion span 0.15 eV, or 23% of r²SCAN+rVV10's value.", "zero_point_term_to_add_eV": {"r²SCAN+rVV10": -0.21}}, {"quantity": "adsorption energy", "definition": "The energy of the path's start less that of the reactants apart. It's negative where the gas binds, before it reacts. Only places near the reacting sites were searched.", "eV": {"r²SCAN+rVV10": -1.04, "CCSD(T) on a cluster": null, "HSE06-D3(BJ)": -1.17, "rev-vdW-DF2": -0.86, "RPBE": 0.13, "ωB97M-V on a cluster": -1.11}, "agreement": "The slab's 3 methods with dispersion agree on the sign, and span 0.31 eV, or 30% of r²SCAN+rVV10's value. RPBE, without dispersion, has the opposite sign to r²SCAN+rVV10.", "zero_point_term_to_add_eV": {"r²SCAN+rVV10": 0.06}}, {"quantity": "reaction energy", "definition": "The energy of the products apart less that of the reactants apart. It's negative where the step releases energy. The surface after was relaxed from this path's end, and may not be in its lowest form.", "eV": {"r²SCAN+rVV10": -0.38, "CCSD(T) on a cluster": null, "HSE06-D3(BJ)": -0.58, "rev-vdW-DF2": -0.35, "RPBE": 0.13, "ωB97M-V on a cluster": -0.53}, "agreement": "The slab's 3 methods with dispersion agree on the sign, and span 0.23 eV, or 61% of r²SCAN+rVV10's value. RPBE, without dispersion, has the opposite sign to r²SCAN+rVV10.", "zero_point_term_to_add_eV": {"r²SCAN+rVV10": -0.15}}, {"quantity": "reaction energy before anything leaves", "definition": "The energy of the path's end less that of the reactants apart. At the path's end the acid is a salt, with its proton on N104, 3.4 Å from the halide.", "eV": {"r²SCAN+rVV10": -0.92, "CCSD(T) on a cluster": null, "HSE06-D3(BJ)": -1.09, "rev-vdW-DF2": -0.73, "RPBE": 0.41, "ωB97M-V on a cluster": -0.98}, "agreement": "The slab's 3 methods with dispersion agree on the sign, and span 0.36 eV, or 39% of r²SCAN+rVV10's value. RPBE, without dispersion, has the opposite sign to r²SCAN+rVV10.", "zero_point_term_to_add_eV": {"r²SCAN+rVV10": 0.02}}, {"quantity": "desorption energy of what leaves", "definition": "The energy of the products apart less that of the path's end. It includes the surface's relaxation afterwards, and no barrier to it was searched for. At the path's end the acid is a salt, with its proton on N104, 3.4 Å from the halide.", "eV": {"CCSD(T) on a cluster": null, "HSE06-D3(BJ)": 0.51, "rev-vdW-DF2": 0.38, "RPBE": -0.28, "ωB97M-V on a cluster": 0.45}, "zero_point_term_to_add_eV": {"r²SCAN+rVV10": -0.17}}], "rate_constants": {"about": "log₁₀ of rates in s⁻¹ over one saddle at one site, by harmonic transition-state theory. Each takes its method's energies, and r²SCAN+rVV10's quantum vibrations of the atoms that the zero-point terms cover, with those under 50 cm⁻¹ raised to that. The spread is that of the methods with dispersion. It isn't the whole error, since tunnelling, other paths, anharmonic motion and the other atoms' entropy are left out. None is given where a barrier is too low for the theory, or from a molecule that the method binds by under 3kT. They haven't been checked against measurements, and aren't rates of growth or etching.", "tables": [{"of": "From the gas over saddle 1. It's for a free site and an ideal gas at 1 Torr, and holds while adsorbed molecules mostly desorb again. None is given where they would mostly fill the site. The products lie above this saddle, so the whole step can be far slower.", "rates": [{"celsius": 300, "log10_per_second": {"r²SCAN+rVV10": null, "HSE06-D3(BJ)": null, "rev-vdW-DF2": 3.9, "RPBE": -5.8, "ωB97M-V on a cluster": null}}, {"celsius": 400, "log10_per_second": {"r²SCAN+rVV10": null, "HSE06-D3(BJ)": null, "rev-vdW-DF2": 3.4, "RPBE": -4.9, "ωB97M-V on a cluster": 4.3}}]}, {"of": "From the path's start over saddle 1. The molecule can desorb instead, so this doesn't rank gases by how readily they react. The products lie above this saddle, so the whole step can be far slower.", "rates": [{"celsius": 100, "log10_per_second": {"r²SCAN+rVV10": 7.9, "HSE06-D3(BJ)": 7.9, "rev-vdW-DF2": 8.1, "RPBE": null, "ωB97M-V on a cluster": 6.4}, "spread_in_decades": 1.7}, {"celsius": 200, "log10_per_second": {"r²SCAN+rVV10": 8.9, "HSE06-D3(BJ)": 8.9, "rev-vdW-DF2": 9.0, "RPBE": null, "ωB97M-V on a cluster": 7.7}, "spread_in_decades": 1.3}, {"celsius": 300, "log10_per_second": {"r²SCAN+rVV10": 9.5, "HSE06-D3(BJ)": 9.6, "rev-vdW-DF2": 9.7, "RPBE": null, "ωB97M-V on a cluster": 8.6}, "spread_in_decades": 1.1}, {"celsius": 400, "log10_per_second": {"r²SCAN+rVV10": 10.0, "HSE06-D3(BJ)": 10.0, "rev-vdW-DF2": 10.1, "RPBE": null, "ωB97M-V on a cluster": 9.2}, "spread_in_decades": 0.9}]}, {"of": "Backwards from the path's end over saddle 1. The molecule can desorb instead, so this doesn't rank gases by how readily they react.", "rates": [{"celsius": 100, "log10_per_second": {"r²SCAN+rVV10": 8.8, "HSE06-D3(BJ)": 8.3, "rev-vdW-DF2": 9.2, "RPBE": null, "ωB97M-V on a cluster": 7.5}, "spread_in_decades": 1.7}, {"celsius": 200, "log10_per_second": {"r²SCAN+rVV10": 9.6, "HSE06-D3(BJ)": 9.2, "rev-vdW-DF2": 9.9, "RPBE": null, "ωB97M-V on a cluster": 8.6}, "spread_in_decades": 1.3}, {"celsius": 300, "log10_per_second": {"r²SCAN+rVV10": 10.1, "HSE06-D3(BJ)": 9.8, "rev-vdW-DF2": 10.4, "RPBE": null, "ωB97M-V on a cluster": 9.3}, "spread_in_decades": 1.1}, {"celsius": 400, "log10_per_second": {"r²SCAN+rVV10": 10.5, "HSE06-D3(BJ)": 10.2, "rev-vdW-DF2": 10.7, "RPBE": null, "ωB97M-V on a cluster": 9.8}, "spread_in_decades": 0.9}]}]}, "notes": ["Where two minima follow each other on the path, the saddle between them wasn't located. They can differ in conformation or in bonding.", "A separate search over sites and conformers found no product of this equation alone that lies more than 0.05 eV below this path's.", "CCSD(T) on a cluster gave no energy for the arriving gas, the path's start, saddle 1, saddle 2, the path's end and the surface after the step. Its T₁ diagnostic of 0.033 is too large for one reference to be trusted."], "states": {"about": "All of these are r²SCAN+rVV10's, unless a key names another method. An atom's number is its place in the cell, and a bonded neighbour is any atom within about 1.3 times the sum of the covalent radii, which at a saddle can be a mere contact. Energies count from the surface before the step, with any arriving gas far away. An imaginary wavenumber is from DFT's curvature along a direction that the optimiser's model gave, so its size is a lower limit. Stiff vibrations are the harmonic ones above 1300 cm⁻¹, of the atoms around the reacting bonds alone. A slab's gap and edges are those of the whole thin slab at its k-points, surface states and underside included, so they aren't the material's own. Where a molecule has no bound empty level, its LUMO is a state of its box. The dipole is the whole cell's, and is positive where its positive end is on top.", "in_order": [{"state": "the surface before the step", "is": "a minimum", "lengths_Å": {"N134–H137": 1.01, "H137–N104": 3.8}, "stiff_vibrations_per_cm": [1535, 3418, 3522, 3625], "bonded_neighbours_Å": {"N104": "H128 1.02, Si68 1.71, Si91 1.71", "N134": "H140 1.01, H137 1.01, Si86 1.73", "H137": "N134 1.01"}, "bader_charges_e": {"N104": -2.03, "N134": -1.57, "H137": 0.36}, "gap_eV": {"r²SCAN+rVV10": 3.73, "HSE06-D3(BJ)": 4.21}, "band_edges_from_the_vacuum_eV": {"r²SCAN+rVV10": {"highest_filled": -4.25, "lowest_empty": -0.52}, "HSE06-D3(BJ)": {"highest_filled": -4.84, "lowest_empty": -0.63}}, "dipole_e_Å": 0.76}, {"state": "the arriving gas", "is": "a molecule of VOCl₃", "lengths_Å": {"V160–Cl163": 2.14}, "bonded_neighbours_Å": {"V160": "O161 1.56, Cl164 2.14, Cl162 2.14, Cl163 2.14", "Cl163": "V160 2.14"}, "bader_charges_e": {"V160": 2.02, "Cl163": -0.46}, "homo_lumo_gap_eV": {"r²SCAN+rVV10": 3.47, "HSE06-D3(BJ)": 4.54}}, {"state": "the path's start", "is": "a minimum", "energy_eV": -1.04, "lengths_Å": {"V160–N134": 2.18, "N134–H137": 1.03, "V160–Cl163": 2.24, "H137–Cl163": 3.56, "H137–N104": 2.04}, "stiff_vibrations_per_cm": [1580, 3334, 3353, 3458], "bonded_neighbours_Å": {"N104": "H128 1.02, Si68 1.72, Si91 1.72", "N134": "H140 1.02, H137 1.03, Si86 1.81, V160 2.18", "H137": "N134 1.03", "V160": "O161 1.56, N134 2.18, Cl164 2.20, Cl162 2.22, Cl163 2.24", "Cl163": "V160 2.24"}, "bader_charges_e": {"N104": -2.02, "N134": -1.52, "H137": 0.44, "V160": 2.07, "Cl163": -0.56, "sum over the atoms from the gas": -0.23}, "gap_eV": {"r²SCAN+rVV10": 0.15, "HSE06-D3(BJ)": 1.2}, "dipole_e_Å": -0.24}, {"state": "saddle 1", "is": "a saddle", "energy_eV": -0.55, "lengths_Å": {"V160–N134": 2.03, "N134–H137": 1.39, "V160–Cl163": 2.32, "H137–Cl163": 3.95, "H137–N104": 1.23}, "angles_deg": {"H137–N134–V160": 126, "Cl163–V160–N134": 83}, "imaginary_wavenumber_per_cm": 918, "stiff_vibrations_per_cm": [1504, 1661, 3101, 3451], "bonded_neighbours_Å": {"N104": "H128 1.04, H137 1.23, Si68 1.79, Si91 1.79", "N134": "H140 1.02, Si86 1.76, V160 2.03", "H137": "N104 1.23", "V160": "O161 1.57, N134 2.03, Cl164 2.22, Cl162 2.23, Cl163 2.32", "Cl163": "V160 2.32"}, "bader_charges_e": {"N104": -1.89, "N134": -1.63, "H137": 0.5, "V160": 2.08, "Cl163": -0.62}, "gap_eV": {"r²SCAN+rVV10": 0.81, "HSE06-D3(BJ)": 1.91}, "dipole_e_Å": -0.63}, {"state": "intermediate 1", "is": "a minimum", "energy_eV": -0.65, "lengths_Å": {"V160–N134": 1.94, "N134–H137": 1.8, "V160–Cl163": 2.38, "H137–Cl163": 4.29, "H137–N104": 1.05}}, {"state": "intermediate 2", "is": "a minimum", "energy_eV": -0.64, "lengths_Å": {"V160–N134": 1.94, "N134–H137": 1.78, "V160–Cl163": 2.39, "H137–Cl163": 4.25, "H137–N104": 1.06}}, {"state": "saddle 2", "is": "a saddle", "energy_eV": -0.59, "lengths_Å": {"V160–N134": 1.92, "N134–H137": 1.76, "V160–Cl163": 2.47, "H137–Cl163": 4.11, "H137–N104": 1.06}, "angles_deg": {"H137–N134–V160": 124, "Cl163–V160–N134": 79}, "imaginary_wavenumber_per_cm": 35, "stiff_vibrations_per_cm": [1614, 2805, 2998, 3458], "bonded_neighbours_Å": {"N104": "H128 1.04, H137 1.06, Si68 1.81, Si91 1.82", "N134": "H140 1.02, Si86 1.74, V160 1.92", "H137": "N104 1.06", "V160": "O161 1.58, N134 1.92, Cl162 2.18, Cl164 2.25, Cl163 2.47", "Cl163": "V160 2.47"}, "bader_charges_e": {"N104": -1.81, "N134": -1.61, "H137": 0.48, "V160": 2.07, "Cl163": -0.68}, "gap_eV": {"r²SCAN+rVV10": 1.79, "HSE06-D3(BJ)": 2.78}, "dipole_e_Å": -0.9}, {"state": "the path's end", "is": "a minimum", "energy_eV": -0.92, "lengths_Å": {"V160–N134": 1.79, "N134–H137": 1.99, "V160–Cl163": 3.49, "H137–Cl163": 3.38, "H137–N104": 1.03}, "stiff_vibrations_per_cm": [1574, 2807, 3216, 3243], "bonded_neighbours_Å": {"N104": "H137 1.03, H128 1.03, Si68 1.83, Si91 1.85", "N134": "H140 1.06, Si86 1.75, V160 1.79", "H137": "N104 1.03", "V160": "O161 1.57, N134 1.79, Cl162 2.17, Cl164 2.17", "Cl163": "none"}, "bader_charges_e": {"N104": -1.73, "N134": -1.59, "H137": 0.44, "V160": 2.05, "Cl163": -0.76}, "gap_eV": {"r²SCAN+rVV10": 1.47, "HSE06-D3(BJ)": 2.52}, "dipole_e_Å": -0.58}, {"state": "the surface after the step", "is": "a minimum", "lengths_Å": {"V160–N134": 1.77}, "stiff_vibrations_per_cm": [2888, 3288], "bonded_neighbours_Å": {"N104": "H128 1.03, Si68 1.73, Si91 1.73", "N134": "H140 1.05, Si86 1.76, V160 1.77", "V160": "O161 1.58, N134 1.77, Cl164 2.18, Cl162 2.18"}, "bader_charges_e": {"N104": -2.0, "N134": -1.55, "V160": 2.04}, "gap_eV": {"r²SCAN+rVV10": 1.2, "HSE06-D3(BJ)": 2.22}, "band_edges_from_the_vacuum_eV": {"r²SCAN+rVV10": {"highest_filled": -5.16, "lowest_empty": -3.96}, "HSE06-D3(BJ)": {"highest_filled": -5.74, "lowest_empty": -3.52}}, "dipole_e_Å": 0.0}, {"state": "the leaving gas", "is": "a molecule of HCl", "lengths_Å": {"H137–Cl163": 1.28}, "stiff_vibrations_per_cm": [2971], "bonded_neighbours_Å": {"H137": "Cl163 1.28", "Cl163": "H137 1.28"}, "bader_charges_e": {"H137": 0.29, "Cl163": -0.29}, "homo_lumo_gap_eV": {"r²SCAN+rVV10": 7.77, "HSE06-D3(BJ)": 8.29}}]}, "structures": {"about": "Positions in Å of the reacting groups and the atoms that hold them, with the vacuum along +z. The slab is periodic in its plane, so two bonded atoms may be printed a cell apart. The minima and saddles are r²SCAN+rVV10's.", "the path's start": "Si68 2.67 7.39 11.55; Si86 1.54 9.84 13.00; Si91 1.13 5.15 13.02; N104 2.18 6.51 12.94; H128 2.96 6.40 13.59; N134 2.06 8.88 14.44; H137 1.67 7.94 14.30; H140 3.06 8.74 14.31; V160 1.90 9.41 16.54; O161 1.39 10.87 16.34; Cl162 0.18 8.01 16.44; Cl163 4.14 9.44 16.38; Cl164 2.03 9.20 18.73", "saddle 1": "Si68 2.69 7.42 11.53; Si86 1.54 9.81 13.03; Si91 1.10 5.13 13.02; N104 2.16 6.57 13.02; H128 3.02 6.29 13.54; N134 2.04 8.75 14.35; H137 1.86 7.51 13.75; H140 3.06 8.72 14.32; V160 1.72 9.16 16.32; O161 0.95 10.52 16.25; Cl162 0.11 7.62 16.31; Cl163 3.98 9.69 16.26; Cl164 2.07 8.79 18.48", "saddle 2": "Si68 2.70 7.43 11.51; Si86 1.54 9.82 13.03; Si91 1.08 5.09 13.02; N104 2.17 6.55 13.00; H128 3.02 6.28 13.55; N134 2.01 8.86 14.39; H137 1.75 7.29 13.62; H140 3.01 8.65 14.39; V160 1.56 9.24 16.22; O161 0.20 9.93 15.78; Cl162 1.06 7.28 17.02; Cl163 4.02 9.46 16.27; Cl164 1.77 10.53 18.05", "the path's end": "Si68 2.71 7.44 11.50; Si86 1.52 9.87 13.00; Si91 1.09 5.06 13.02; N104 2.15 6.58 13.02; H128 2.96 6.50 13.65; N134 1.91 8.99 14.46; H137 1.57 7.27 13.53; H140 2.87 8.57 14.62; V160 1.36 9.21 16.16; O161 0.00 9.98 16.02; Cl162 0.95 7.30 17.11; Cl163 4.35 7.55 15.44; Cl164 2.74 10.52 17.20"}, "run_times": ["search for the step's paths with the learned potential PET-MAD and D3(BJ) (164 atoms): 13,423 s on 16 vCPUs (AMD EPYC).", "first guesses at the step's saddles with the learned potential PET-MAD and D3(BJ) (164 atoms): 661 s on 16 vCPUs (Intel Xeon).", "searches for saddles and their ends with a learned potential, and not DFT, 3 runs (164 atoms): 28 to 354 s each on one shared H100.", "turning groups about their bonds, with no energies: 3 s on 4 vCPUs (AMD EPYC).", "relaxations with a learned potential, and not DFT, 2 runs (162 to 164 atoms): 32 to 54 s each on one shared H100.", "checks of the proposed structures with the learned potential PET-MAD and D3(BJ), 2 runs (164 atoms): 38 to 573 s each on 8 vCPUs (AMD EPYC, Intel Xeon).", "r²SCAN+rVV10 relaxation in our DFT code, with the learned potential PET-MAD choosing the steps, 11 runs (159 to 164 atoms): 39 to 212 s each on 16 vCPUs (AMD EPYC, Intel Xeon).", "r²SCAN+rVV10 single point in our DFT code, with a search for lower electronic states, 17 runs (159 to 164 atoms): 52 to 376 s each on 16 vCPUs (AMD EPYC, Intel Xeon, Intel Xeon 6975P-C).", "r²SCAN+rVV10 relaxation of a molecule in our DFT code, with the learned potential PET-MAD choosing the steps, 2 runs (2 to 5 atoms): 14 to 21 s each on 8 vCPUs (AMD EPYC).", "r²SCAN+rVV10 single point of a molecule in our DFT code, with a search for lower electronic states, 2 runs (2 to 5 atoms): 16 to 38 s each on 8 vCPUs (AMD EPYC, AMD EPYC 9755).", "r²SCAN+rVV10 search for saddles and their ends in our DFT code, with the learned potential PET-MAD choosing the steps (164 atoms): 2,275 s on 16 vCPUs (AMD EPYC).", "search for the lowest product with the learned potential PET-MAD and D3(BJ) (164 atoms): 854 s on 16 vCPUs (AMD EPYC).", "rev-vdW-DF2 single point of a molecule in our DFT code, with a search for lower electronic states, 2 runs (2 to 5 atoms): 15 to 19 s each on 8 vCPUs (AMD EPYC, AMD EPYC 9755).", "RPBE single point of a molecule in our DFT code, with a search for lower electronic states, 2 runs (2 to 5 atoms): 6 to 12 s each on 8 vCPUs (AMD EPYC).", "HSE06-D3(BJ) single point of a molecule in our DFT code, with a search for lower electronic states, 2 runs (2 to 5 atoms): 12 to 84 s each on 8 vCPUs (AMD EPYC 9755, Intel Xeon).", "rev-vdW-DF2 single point in our DFT code, with a search for lower electronic states (159 atoms): 59 s on 16 vCPUs (AMD EPYC).", "RPBE single point in our DFT code, with a search for lower electronic states (159 atoms): 32 s on 16 vCPUs (AMD EPYC).", "HSE06-D3(BJ) single point in our DFT code, with a search for lower electronic states (159 atoms): 16 s on one H200.", "rev-vdW-DF2 single points on 5 structures in our DFT code, with a search for lower electronic states (164 atoms): 560 s on 16 vCPUs (AMD EPYC 9755).", "RPBE single points on 5 structures in our DFT code, with a search for lower electronic states (164 atoms): 245 s on 16 vCPUs (Intel Xeon).", "HSE06-D3(BJ) single points on 5 structures in our DFT code, with a search for lower electronic states (164 atoms): 1,978 s on 16 vCPUs (AMD EPYC 9755).", "r²SCAN+rVV10 force constants by finite differences in our DFT code, 6 runs (159 to 164 atoms): 609 to 2,139 s each on 16 vCPUs (AMD EPYC, Intel Xeon).", "r²SCAN+rVV10 force constants by finite differences in our DFT code, 2 runs (2 to 5 atoms): 25 to 197 s each on 8 vCPUs (AMD EPYC, Intel Xeon).", "single points of a molecule or a capped cluster in HSE06-D3(BJ), ωB97M-V, r²SCAN+rVV10, in a triple-zeta basis, in our DFT code, 8 runs (2 to 22 atoms): 3 to 48 s each on 8 vCPUs (AMD EPYC, AMD EPYC 9755, Intel Xeon).", "CCSD(T) of a molecule or a capped cluster in a triple-zeta basis, with MP2 in a quadruple-zeta one, in our DFT code, 2 runs (5 to 17 atoms): 43 to 48 s each on 16 vCPUs (AMD EPYC, AMD EPYC 9755).", "CCSD(T) of a molecule or a capped cluster in a triple-zeta basis, with MP2 in a quadruple-zeta one, in our DFT code, 5 runs (20 to 22 atoms): 148 to 287 s each on 32 vCPUs (AMD EPYC, Intel Xeon).", "CCSD(T) of a molecule or a capped cluster in a triple-zeta basis, with MP2 in a quadruple-zeta one, in our DFT code (2 atoms): 3 s on 8 vCPUs (AMD EPYC 9755)."]}